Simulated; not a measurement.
{"formula": "C5H14AsF3O2P2", "space_group": "P-1", "property": "Bader charges", "method": {"name": "r²SCAN+rVV10, with Bader's analysis of the density", "program": "our DFT code", "known_error": "In our tests on over 100 crystals, our DFT code's and VASP's mean charges of an element differed by 0.01 e in the median, and by about 0.3 e at most, in perchlorates, where our DFT code's match a calculation with all the electrons."}, "notes": ["Sites are numbered by element in the order of the structure's list, and are given only where an element's atoms differ by 0.05 e or more.", "A Bader charge is not an oxidation state: in a salt it's usually smaller, and in an alloy it also counts how the atoms share the space.", "Our own script averages the atoms' charges, and gives any maximum of the density on a bond between two like atoms of a non-metal or metalloid to those atoms.", "The remaining notes are on the crystal's structure and ground state.", "In a crystal of molecules, the gap in r²SCAN+rVV10 was typically 35 to 45% narrower than by G₀W₀ in our tests."], "structure": {"cell": {"a": 7.495, "b": 8.097, "c": 9.576, "alpha": 76.4, "beta": 78.27, "gamma": 64.69}, "sites": [["C", "2i", 0.0432, 0.4553, 0.3198], ["C", "2i", 0.1396, 0.6871, 0.0672], ["C", "2i", 0.2588, 0.9998, 0.2065], ["C", "2i", 0.2813, 0.6372, 0.3461], ["C", "2i", 0.3889, 0.3198, 0.8601], ["H", "2i", 0.0053, 0.3854, 0.2531], ["H", "2i", 0.021, 0.813, 0.1], ["H", "2i", 0.0892, 0.4245, 0.6518], ["H", "2i", 0.078, 0.6243, 0.0108], ["H", "2i", 0.0958, 0.357, 0.4171], ["H", "2i", 0.1341, 0.0537, 0.2883], ["H", "2i", 0.1383, 0.7262, 0.3971], ["H", "2i", 0.2036, 0.9911, 0.1125], ["H", "2i", 0.2558, 0.719, -0.0074], ["H", "2i", 0.2925, 0.2441, 0.8872], ["H", "2i", 0.3042, 0.4657, 0.8209], ["H", "2i", 0.3362, 0.0932, 0.1735], ["H", "2i", 0.357, 0.525, 0.4308], ["H", "2i", 0.4528, 0.3086, 0.9564], ["As", "2i", 0.3694, 0.9006, 0.6455], ["P", "2i", 0.239, 0.5223, 0.2225], ["P", "2i", 0.4274, 0.7756, 0.283], ["O", "2i", 0.4244, 0.3606, 0.1811], ["O", "2i", 0.4783, 0.2186, 0.5942], ["F", "2i", 0.1708, 0.076, 0.5513], ["F", "2i", 0.2505, 0.748, 0.6699], ["F", "2i", 0.2458, 0.9823, 0.8109]], "relaxed_in": "r²SCAN+rVV10", "starting_structure": "a measured one from the Crystallography Open Database"}, "values": {"mean_charges_e": {"C": -0.9, "H": 0.09, "As": 2.05, "P": 3.21, "O": -1.51, "F": -0.72}, "charges_of_unlike_sites_e": {"C1": -0.77, "C2": -0.78, "C3": -0.77, "C4": -1.37, "C5": -0.8, "H1": 0.06, "H2": 0.09, "H3": 0.08, "H4": 0.04, "H5": 0.1, "H6": 0.1, "H7": 0.12, "H8": 0.06, "H9": 0.11, "H10": 0.06, "H11": 0.09, "H12": 0.08, "H13": 0.12, "H14": 0.11}, "mean_basin_volumes_Å3": {"C": 12.7, "H": 6.0, "As": 13.6, "P": 4.9, "O": 17.1, "F": 16.2}}, "ground_state": {"method": "r²SCAN+rVV10", "program": "our DFT code", "energy_above_hull_meV_per_atom": 34, "magnetic_order": "none"}, "notes_on_the_results": {"notes": ["The remaining notes are on the crystal's structure and ground state.", "Its volume ends 5% smaller than in the measured structure from which it began. The calculation leaves out thermal and zero-point expansion."]}, "run_times": {"this_property": ["Our DFT code, r²SCAN+rVV10 single point with Bader charges (54 atoms, 80 k-points): 48 s on 16 vCPUs (AMD EPYC)."]}}